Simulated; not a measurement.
{"material": "amorphous Y₀.₅Zr₀.₅O₁.₅N₀.₁₇ on GaN", "family": "amorphous insulators on GaN and silicon carbide", "design": {"channel": "GaN", "host": "Zr", "guest": "Y", "share": 0.5, "nitrogen": 0.1}, "what": "one cell of amorphous Y₀.₅Zr₀.₅O₁.₅N₀.₁₇", "formula": "Y18Zr18N6O54", "method": "Quenched from the melt with the learned potential PET-MAD, which also gave the vibrations, and relaxed with its cell in r²SCAN (our DFT code). The gap with vibrations is from one snapshot, so its difference from the gap at rest is noisy. A gap is at Γ. It passes over one filled level for every 20 anions, and up to as many empty ones that are spread over fewer than ten atoms. The optical permittivity is from r²SCAN in VASP.", "check_against_measurements": {"summary": "Barriers for holes were compared with 18 photoemission values from three groups, mostly of simple oxides on GaN. A change of insulator within one group's values was 0.63 eV off, against 1.03 eV for predicting no change, but among the metal oxides alone it was hardly better than predicting no change. Barriers for electrons failed the same check (1.6 eV off, no better than no change), and oxynitrides, the interface's own dipole and the other properties are unchecked.", "properties": {"barrier for holes": {"bar": "missed, with an error in a change of 0.63 eV, where 0.5 was allowed and predicting no change gives 1.03", "least_change_taken_as_resolved": "0.65 eV"}}, "failed": {"barrier for electrons": "an error in a change of 1.63 eV, against a bar of 0.50 and 1.60 for predicting no change"}}, "known_limit": "Against 12 measured cases on GaN and SiC, ten of this method's conduction edges were within about 0.8 eV, as often high as low. MgO's was about 3 eV too low, and that of an oxide of Al and Ti 1.5 eV too high. So a change in the barrier for electrons between insulators was no better than predicting none.", "caveats": ["By our own rule, a cell is partly crystallised if its cations' strongest Bragg peak is over half a perfect crystal's. Glassy ones have 0.15 to 0.4 of it, and some lie between.", "The hybrid's gaps of these glasses can miss those of real films by about 2 eV either way. Silica's is 9.9 eV against a measured 8.9 (Afanas'ev and Stesmans, 2000), and MgO's barriers on GaN are 2.3 eV for holes and 0.1 for electrons, against a measured 1.2 and 2.8 (Supardan and colleagues, 2019)."], "quench_ps": 13.8, "partly_crystallised": true, "density_g_cm3": 5.167, "optical_permittivity_zz": 4.358, "gap_ev": {"r2scan": 3.884, "hse06": 4.811, "dielectric_dependent_pbe0": 5.389, "dielectric_dependent_pbe0_with_vibrations": 5.016}, "cations": {"Y": {"anions_around": 6.333, "median_bond_angstrom": 2.281}, "Zr": {"anions_around": 6.278, "median_bond_angstrom": 2.119}}, "largest_force_left_ev_angstrom": 0.05, "structure_from_learned_potential": {"lattice_angstrom": [[10.998, 0.0, 0.0], [0.0, 10.998, 0.0], [0.0, 0.0, 10.998]], "sites_fractional": [["O", 0.4931, 0.9727, 0.9698], ["Y", 0.1317, 0.3005, 0.782], ["O", 0.5449, 0.4656, 0.4476], ["O", 0.334, 0.297, 0.5044], ["Y", 0.4342, 0.4293, 0.6147], ["O", 0.7403, 0.9738, 0.2123], ["O", 0.133, 0.1293, 0.6583], ["Zr", 0.9374, 0.5596, 0.2972], ["O", 0.5388, 0.9526, 0.4947], ["O", 0.7073, 0.912, 0.7507], ["O", 0.0758, 0.5103, 0.1802], ["O", 0.6245, 0.693, 0.5886], ["O", 0.849, 0.5244, 0.7617], ["Zr", 0.4044, 0.1868, 0.1811], ["Y", 0.5348, 0.367, 0.9109], ["Y", 0.8849, 0.028, 0.8318], ["O", 0.0837, 0.7686, 0.5446], ["O", 0.2376, 0.2542, 0.9586], ["Zr", 0.2565, 0.62, 0.7402], ["Zr", 0.9814, 0.1752, 0.5526], ["N", 0.7572, 0.7189, 0.9647], ["O", 0.5395, 0.7741, 0.0882], ["Zr", 0.6868, 0.5912, 0.4501], ["Y", 0.9419, 0.5963, 0.9314], ["Y", 0.4544, 0.827, 0.6439], ["N", 0.3591, 0.642, 0.5923], ["O", 0.7537, 0.9962, 0.98], ["O", 0.2954, 0.9197, 0.5264], ["O", 0.0074, 0.954, 0.9904], ["N", 0.7804, 0.2217, 0.1494], ["O", 0.2332, 0.0075, 0.8982], ["O", 0.178, 0.4667, 0.6689], ["Zr", 0.3876, 0.1074, 0.8746], ["Y", 0.4171, 0.1201, 0.5603], ["O", 0.8731, 0.6516, 0.4655], ["Zr", 0.8767, 0.3117, 0.021], ["O", 0.0347, 0.2599, 0.135], ["O", 0.5934, 0.6609, 0.3006], ["Zr", 0.1717, 0.3907, 0.074], ["Zr", 0.6346, 0.8616, 0.9137], ["O", 0.2823, 0.5545, 0.3329], ["O", 0.7656, 0.4332, 0.5441], ["O", 0.0514, 0.4239, 0.9348], ["O", 0.0639, 0.2144, 0.3988], ["Zr", 0.6563, 0.0964, 0.1022], ["Zr", 0.6973, 0.6149, 0.1235], ["N", 0.5484, 0.5158, 0.0619], ["N", 0.2855, 0.769, 0.0126], ["Zr", 0.4303, 0.6406, 0.9824], ["Y", 0.4539, 0.4857, 0.2623], ["Zr", 0.142, 0.9321, 0.6301], ["O", 0.2941, 0.5365, 0.0818], ["O", 0.0206, 0.9027, 0.7659], ["Zr", 0.1334, 0.8335, 0.901], ["O", 0.8329, 0.7109, 0.2304], ["Y", 0.6767, 0.6257, 0.761], ["Zr", 0.1888, 0.6737, 0.1647], ["O", 0.7651, 0.483, 0.3024], ["Y", 0.1917, 0.3728, 0.3927], ["O", 0.9779, 0.1933, 0.9008], ["Y", 0.1212, 0.1042, 0.0338], ["Y", 0.2523, 0.726, 0.4379], ["O", 0.5166, 0.7356, 0.8313], ["O", 0.982, 0.9445, 0.2671], ["Zr", 0.778, 0.3415, 0.7049], ["Y", 0.6788, 0.3052, 0.398], ["O", 0.5242, 0.2885, 0.2744], ["Y", 0.9866, 0.5464, 0.6089], ["Y", 0.881, 0.8615, 0.1107], ["Y", 0.9234, 0.1339, 0.2723], ["O", 0.7387, 0.3088, 0.8889], ["O", 0.5975, 0.2027, 0.5547], ["O", 0.0464, 0.728, 0.0468], ["O", 0.3155, 0.7931, 0.2543], ["Y", 0.6116, 0.8719, 0.3233], ["O", 0.2817, 0.3237, 0.2165], ["O", 0.5077, 0.0256, 0.2195], ["Zr", 0.3826, 0.8958, 0.1129], ["O", 0.607, 0.4418, 0.734], ["N", 0.4934, 0.2011, 0.0228], ["O", 0.2534, 0.8152, 0.7475], ["O", 0.3842, 0.5229, 0.8407], ["Y", 0.7118, 0.0242, 0.5692], ["O", 0.0261, 0.4723, 0.4307], ["O", 0.4044, 0.2612, 0.7648], ["O", 0.0706, 0.711, 0.3116], ["O", 0.4419, 0.0162, 0.7269], ["O", 0.8253, 0.1537, 0.6834], ["O", 0.8367, 0.491, 0.0699], ["O", 0.7721, 0.8792, 0.4416], ["Zr", 0.9475, 0.8327, 0.4159], ["O", 0.2788, 0.0486, 0.146], ["O", 0.8222, 0.1635, 0.4376], ["O", 0.0805, 0.6638, 0.8047], ["O", 0.9847, 0.9855, 0.5281], ["O", 0.9685, 0.3366, 0.6574]]}, "structure_after_r2scan": {"lattice_angstrom": [[10.922, 0.017, -0.106], [0.017, 10.907, 0.054], [-0.106, 0.054, 11.307]], "sites_fractional": [["O", 0.4984, 0.9764, 0.9797], ["Y", 0.1114, 0.2957, 0.7852], ["O", 0.5513, 0.4868, 0.4342], ["O", 0.3425, 0.3015, 0.5161], ["Y", 0.4555, 0.4484, 0.5972], ["O", 0.7383, 0.9702, 0.2098], ["O", 0.1171, 0.1228, 0.6592], ["Zr", 0.9417, 0.5528, 0.291], ["O", 0.556, 0.9771, 0.5062], ["O", 0.7181, 0.8744, 0.7576], ["O", 0.0733, 0.5149, 0.1696], ["O", 0.6198, 0.7039, 0.5794], ["O", 0.8616, 0.5559, 0.7612], ["Zr", 0.4081, 0.1911, 0.181], ["Y", 0.5359, 0.3713, 0.9072], ["Y", 0.8864, 0.024, 0.8344], ["O", 0.0859, 0.7709, 0.5373], ["O", 0.2347, 0.26, 0.9531], ["Zr", 0.2463, 0.6103, 0.7377], ["Zr", 0.9683, 0.1666, 0.5491], ["N", 0.7626, 0.7237, 0.9776], ["O", 0.5407, 0.7711, 0.0797], ["Zr", 0.6945, 0.6174, 0.4399], ["Y", 0.9419, 0.5997, 0.9364], ["Y", 0.4432, 0.8267, 0.6512], ["N", 0.3537, 0.6365, 0.595], ["O", 0.7509, 0.9955, 0.9747], ["O", 0.2958, 0.9125, 0.5342], ["O", 0.0083, 0.9544, 0.9882], ["N", 0.7811, 0.2201, 0.1383], ["O", 0.2317, 0.0132, 0.8931], ["O", 0.1491, 0.4656, 0.6774], ["Zr", 0.3915, 0.1064, 0.8826], ["Y", 0.4452, 0.1407, 0.5914], ["O", 0.8852, 0.645, 0.4536], ["Zr", 0.8725, 0.3125, 0.0114], ["O", 0.0345, 0.2585, 0.1301], ["O", 0.5975, 0.6789, 0.2927], ["Zr", 0.1698, 0.391, 0.0719], ["Zr", 0.6315, 0.8546, 0.9216], ["O", 0.2823, 0.5469, 0.3365], ["O", 0.7661, 0.4546, 0.5488], ["O", 0.0404, 0.4191, 0.9379], ["O", 0.0655, 0.2001, 0.4047], ["Zr", 0.6558, 0.094, 0.0962], ["Zr", 0.6959, 0.6197, 0.1231], ["N", 0.547, 0.5175, 0.0599], ["N", 0.2871, 0.7743, 0.0201], ["Zr", 0.4254, 0.6391, 0.98], ["Y", 0.4526, 0.4934, 0.2571], ["Zr", 0.1377, 0.926, 0.6311], ["O", 0.2958, 0.5377, 0.0884], ["O", 0.0199, 0.8969, 0.7658], ["Zr", 0.1382, 0.8342, 0.9043], ["O", 0.8445, 0.708, 0.2274], ["Y", 0.6882, 0.6432, 0.7505], ["Zr", 0.1896, 0.6755, 0.1648], ["O", 0.7633, 0.4875, 0.3002], ["Y", 0.1975, 0.3588, 0.3933], ["O", 0.9761, 0.1896, 0.8982], ["Y", 0.1225, 0.1053, 0.0305], ["Y", 0.2544, 0.7222, 0.4371], ["O", 0.5167, 0.7311, 0.8331], ["O", 0.9822, 0.9458, 0.2682], ["Zr", 0.7474, 0.3255, 0.6894], ["Y", 0.6817, 0.3237, 0.3949], ["O", 0.5201, 0.2972, 0.281], ["Y", 0.9645, 0.521, 0.5959], ["Y", 0.8838, 0.8619, 0.1097], ["Y", 0.9234, 0.1384, 0.2703], ["O", 0.7375, 0.3032, 0.875], ["O", 0.6076, 0.2623, 0.5795], ["O", 0.0482, 0.7347, 0.054], ["O", 0.325, 0.7914, 0.2573], ["Y", 0.605, 0.8879, 0.3276], ["O", 0.2742, 0.3183, 0.2147], ["O", 0.509, 0.0317, 0.2201], ["Zr", 0.3862, 0.8943, 0.1177], ["O", 0.6065, 0.4579, 0.7384], ["N", 0.4944, 0.2085, 0.0274], ["O", 0.2529, 0.8125, 0.7477], ["O", 0.3701, 0.522, 0.8464], ["Y", 0.7375, 0.9644, 0.5836], ["O", 0.0251, 0.4535, 0.4196], ["O", 0.4237, 0.2517, 0.7707], ["O", 0.0782, 0.7068, 0.3122], ["O", 0.4522, 0.0104, 0.7413], ["O", 0.8104, 0.1292, 0.6763], ["O", 0.831, 0.4883, 0.0666], ["O", 0.7671, 0.8444, 0.4321], ["Zr", 0.953, 0.8244, 0.4048], ["O", 0.2836, 0.0505, 0.1377], ["O", 0.8169, 0.174, 0.4279], ["O", 0.0994, 0.6644, 0.837], ["O", 0.9609, 0.974, 0.5296], ["O", 0.9432, 0.3217, 0.6555]]}, "run_times": ["r²SCAN and HSE06 on the channel's crystal in our DFT code (4 atoms): 11 s on 16 vCPUs (Intel Xeon).", "melt, quench and vibrations of the glass with PET-MAD, 6 runs (96 atoms): 1,442 to 2,959 s each on 4 vCPUs (AMD EPYC).", "r²SCAN relaxation of the glass in our DFT code, 6 runs (96 atoms): 143 to 380 s each on 16 vCPUs (AMD EPYC, Intel Xeon).", "levels of the glass in our DFT code, once with HSE06 and twice with dielectric-dependent PBE0, 6 runs (96 atoms): 178 to 672 s each on 16 vCPUs (AMD EPYC, Intel Xeon).", "melt and quench of the insulator on the channel with PET-MAD, 10 runs (283 atoms): 654 to 1,534 s each on 16 vCPUs (AMD EPYC, Intel Xeon).", "r²SCAN relaxation of the stack in our DFT code, 10 runs (373 atoms): 397 to 1,052 s each on 16 vCPUs (AMD EPYC, Intel Xeon)."]}